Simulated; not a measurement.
{"formula": "Au2Zn2Sn", "space_group": "I4/mmm", "property": "Bader charges", "method": {"name": "r²SCAN, with Bader's analysis of the density", "program": "our DFT code", "known_error": "In our tests on over 100 crystals, our DFT code's and VASP's mean charges of an element differed by 0.01 e in the median, and by about 0.3 e at most, in perchlorates, where our DFT code's match a calculation with all the electrons."}, "notes": ["A Bader charge is not an oxidation state: in a salt it's usually smaller, and in an alloy it also counts how the atoms share the space.", "Our own script averages the atoms' charges, and gives any maximum of the density on a bond between two like atoms of a non-metal or metalloid to those atoms.", "Electrons between the atoms, as in an electride, count as an atom's unless the density has a maximum there.", "The values leave out spin–orbit coupling."], "structure": {"cell": {"a": 3.795, "c": 13.003}, "sites": [["Au", "4e", 0, 0, 0.3906], ["Zn", "4d", 0, 0.5, 0.25], ["Sn", "2a", 0, 0, 0]], "relaxed_in": "r²SCAN", "starting_structure": "a calculated one from the Alexandria database"}, "values": {"mean_charges_e": {"Au": -0.78, "Zn": 0.46, "Sn": 0.65}, "mean_basin_volumes_Å3": {"Au": 22.8, "Zn": 13.4, "Sn": 21.3}}, "ground_state": {"method": "r²SCAN", "program": "our DFT code", "energy_above_hull_meV_per_atom": 59, "magnetic_order": "none"}, "run_times": {"this_property": ["Our DFT code, r²SCAN single point with Bader charges (5 atoms, 972 k-points): 15 s on 4 vCPUs (AMD EPYC)."]}}